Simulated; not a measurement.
{"formula": "Zr6Au5In", "space_group": "Immm", "property": "a calculation that gave no result", "of": {"calculation": "a Mössbauer calculation", "settings": {"element": "Au"}}, "method": {"name": "a Mössbauer calculation, for the crystal as relaxed in r²SCAN", "program": "dft"}, "caution": "The crystal's structure or ground state is in some doubt; see the notes after the results.", "structure": {"cell": {"a": 4.404, "b": 8.268, "c": 13.181}, "sites": [["Zr", "4g", 0, 0.2375, 0], ["Zr", "8l", 0, 0.2567, 0.3304], ["Au", "2b", 0, 0.5, 0.5], ["Au", "4i", 0, 0, 0.1723], ["Au", "4j", 0.5, 0, 0.341], ["In", "2c", 0.5, 0.5, 0]], "relaxed_in": "r²SCAN", "starting_structure": "a calculated one from the Alexandria database"}, "ground_state": {"method": "r²SCAN", "program": "dft", "energy_above_hull_meV_per_atom": 65, "magnetic_order": "antiferromagnetic", "kind_of_order_is_decided_in_this_method": false}, "notes_on_the_results": {"notes": ["The electrons settled in another state when they were calculated again.", "The remaining notes are on the crystal's structure and ground state.", "The magnetic order is undecided, since the lowest states are too close to rank with confidence. DFT often gives a metal weak moments that the real one lacks, so this one's may not be real."]}, "run_times": {"this_calculation": ["r²SCAN single point with electric field gradients, 2 runs (24 atoms, 192 k-points, spin-polarised, 800 eV cutoff): 7.2 to 8.9 min each on 16 vCPUs (AMD EPYC)."]}}